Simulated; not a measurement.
{"formula": "Ba2Mg4GeSi3", "space_group": "P-4m2", "property": "Bader charges", "method": {"name": "r²SCAN, with Bader's analysis of the density", "program": "our DFT code", "known_error": "In our tests on over 100 crystals, our DFT code's and VASP's mean charges of an element differed by 0.01 e in the median, and by about 0.3 e at most, in perchlorates, where our DFT code's match a calculation with all the electrons."}, "notes": ["Sites are numbered by element in the order of the structure's list, and are given only where an element's atoms differ by 0.05 e or more.", "A Bader charge is not an oxidation state: in a salt it's usually smaller, and in an alloy it also counts how the atoms share the space.", "Our own script averages the atoms' charges, and gives any maximum of the density on a bond between two like atoms of a non-metal or metalloid to those atoms.", "Electrons between the atoms, as in an electride, count as an atom's unless the density has a maximum there."], "values": {"mean_charges_e": {"Ba": 1.2, "Mg": 1.5, "Ge": -1.47, "Si": -2.31}, "charges_of_unlike_sites_e": {"Si1": -1.58, "Si2": -2.67}, "mean_basin_volumes_Å3": {"Ba": 27.9, "Mg": 7.3, "Ge": 33.9, "Si": 41.6}}, "structure": {"cell": {"a": 4.63, "c": 11.368}, "sites": [["Ba", "2g", 0, 0.5, 0.2529], ["Mg", "1a", 0, 0, 0], ["Mg", "1b", 0.5, 0.5, 0], ["Mg", "2g", 0, 0.5, 0.6307], ["Ge", "1c", 0.5, 0.5, 0.5], ["Si", "1d", 0, 0, 0.5], ["Si", "2g", 0, 0.5, 0.8659]], "relaxed_in": "r²SCAN", "starting_structure": "a calculated one from the Alexandria database"}, "ground_state": {"method": "r²SCAN", "program": "our DFT code", "energy_above_hull_meV_per_atom": 65, "magnetic_order": "none"}, "run_times": {"this_property": ["Our DFT code, r²SCAN single point with Bader charges (10 atoms, 384 k-points): 29 s on 4 vCPUs (AMD EPYC)."]}}